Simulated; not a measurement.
{"formula": "CoW(PO4)2", "space_group": "P2_1/m", "property": "electric field gradients and quadrupole couplings", "method": {"name": "r²SCAN+U (U = 2.3 eV on Co and 3 eV on W)", "program": "dft", "known_error": "In our tests on 74 crystals, none a known magnet or with a U, 83 quadrupole couplings lay typically 10% from the measured ones, but small ones can be far off, and in four salts with nearly degenerate d orbitals Fe's Mössbauer splittings were mostly 1.6 to 3 times too large."}, "notes": ["The gradients are for atoms at rest. Vzz is the tensor's principal value of largest size. A coupling is the size of eQVzz/h, for the isotope's tabulated quadrupole moment Q (Stone, IAEA, INDC(NDS)-0833, 2021). A site's number counts its element's sites in the structure's order.", "Spin–orbit coupling is left out, which can move the gradients at and beside W. In our tests it moved some heavy elements' by next to nothing, and Bi's in Bi₂Se₃ by over half.", "We haven't compared a gradient at W with measurement, so the known error doesn't cover it.", "The gradients are those of the magnetic state, whose order, uneven filling of the orbitals or slight distortion can give a site a gradient or an asymmetry that the structure's symmetry forbids. Where it makes a site's atoms differ, the largest is given. An NQR line leaves out the hyperfine field of that order, which would split it.", "The remaining notes are on the crystal's structure and ground state.", "The gap in r²SCAN+U may be too narrow, but a U on Mo or W can also open a gap in a crystal that is really a metal.", "The magnetic orders were compared without spin–orbit coupling, which is strong on W, and can change which is lowest.", "r²SCAN+U can choose the wrong magnetic order, or give one to a crystal that really has none."], "caution": "The crystal's structure or ground state is in some doubt; see the notes after the results.", "values": {"sites": {"Co": {"Vzz_1e21_V_per_m2": 10.2, "asymmetry": 0.68, "Vzz_axis": "at 85° to its shortest bond (to O)", "isotope": "59Co", "quadrupole_coupling_size_MHz": 104, "highest_NQR_line_MHz": 21.2}, "W": {"Vzz_1e21_V_per_m2": 43.6, "asymmetry": 0.75}, "P1": {"Vzz_1e21_V_per_m2": -3.22, "asymmetry": 0.61}, "P2": {"Vzz_1e21_V_per_m2": -3.7, "asymmetry": 0.8}, "O1": {"Vzz_1e21_V_per_m2": 10.3, "asymmetry": 0.15, "isotope": "17O", "quadrupole_coupling_size_MHz": 6.37, "highest_NQR_line_MHz": 1.9}, "O2": {"Vzz_1e21_V_per_m2": 8.8, "asymmetry": 0.36, "isotope": "17O", "quadrupole_coupling_size_MHz": 5.45, "highest_NQR_line_MHz": 1.59}, "O3": {"Vzz_1e21_V_per_m2": 9.89, "asymmetry": 0.34, "isotope": "17O", "quadrupole_coupling_size_MHz": 6.12, "highest_NQR_line_MHz": 1.8}, "O4": {"Vzz_1e21_V_per_m2": 9.41, "asymmetry": 0.09, "isotope": "17O", "quadrupole_coupling_size_MHz": 5.83, "highest_NQR_line_MHz": 1.75}, "O5": {"Vzz_1e21_V_per_m2": 9.01, "asymmetry": 0.48, "isotope": "17O", "quadrupole_coupling_size_MHz": 5.58, "highest_NQR_line_MHz": 1.61}, "O6": {"Vzz_1e21_V_per_m2": -9.23, "asymmetry": 0.61, "isotope": "17O", "quadrupole_coupling_size_MHz": 5.71, "highest_NQR_line_MHz": 1.61}}}, "structure": {"cell": {"a": 4.842, "b": 5.881, "c": 9.991, "beta": 91.99}, "sites": [["Co", "2e", 0.0782, 0.25, 0.2173], ["W", "2e", 0.4293, 0.25, 0.7203], ["P", "2e", 0.6076, 0.25, 0.4113], ["P", "2e", 0.8722, 0.25, 0.9103], ["O", "2e", 0.1766, 0.25, 0.8807], ["O", "2e", 0.3004, 0.25, 0.3887], ["O", "2e", 0.692, 0.25, 0.5588], ["O", "2e", 0.8283, 0.25, 0.0576], ["O", "4f", 0.2536, 0.5434, 0.6626], ["O", "4f", 0.2855, 0.5514, 0.1668]], "relaxed_in": "r²SCAN+U (U = 2.3 eV on Co and 3 eV on W)", "starting_structure": "a calculated one from the Materials Project"}, "ground_state": {"method": "r²SCAN+U", "program": "dft", "energy_above_hull_meV_per_atom": 56, "magnetic_order": "antiferromagnetic"}, "notes_on_the_results": {"notes": ["By Löwdin's projections, Co's d orbitals hold 7.19 electrons, and dxy + dx²−y² − (dxz + dyz)/2 − dz² is +0.16, with z along the axis of Vzz. These counts move charge from anions to cations, so they compare only between sites with like neighbours, and to about 0.03 electron. A positive imbalance makes Vzz more positive, but uneven p orbitals, which aren't counted, often outweigh it.", "The remaining notes are on the crystal's structure and ground state.", "The lowest calculated mixture of competing phases rests on the fitted energy of W, with which that metal's compounds are usually off by 0.1 eV for each of its atoms, and seldom by over 0.3. Alloys and other metal-rich compounds of W are left out in r²SCAN+U, and one of them might lower the mixture.", "The electrons with a U may settle in several states, and this is the lowest that a search found in this cell."]}, "run_times": {"this_property": ["r²SCAN+U single point with electric field gradients (24 atoms, 140 k-points, spin-polarised): 53 s on 16 vCPUs (AMD EPYC).", "r²SCAN+U single point (24 atoms, 140 k-points, spin-polarised): 75 s on 16 vCPUs (AMD EPYC).", "Together these used 34 vCPU-minutes."]}}